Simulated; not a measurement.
{"formula": "CsVP2O7", "space_group": "P2_1/c", "property": "band gap and magnetic moments under pressure", "method": {"name": "r²SCAN+U (U = 1 eV on V), from cells of slightly less and more volume with the shape and atoms relaxed, at 0 K", "program": "dft", "known_error": "In our tests of r²SCAN on nine mostly stiff crystals without moments, the gap's dE/d ln V was on average 1.0 eV from the measured one and its dE/dP 7 meV per GPa, though a soft crystal's error per GPa can be many times that, and those tests say nothing of a magnet's slopes."}, "notes": ["The remaining notes are on the crystal's structure and ground state.", "In our tests on oxides, the gap in r²SCAN with a U missed measured ones by 0.5 eV on average, and was about as often too wide as too narrow.", "r²SCAN+U can choose the wrong magnetic order, or give one to a crystal that really has none."], "caution": "Some of these results are doubtful; see the notes after them.", "values": {"gap_slope_with_pressure_meV_per_GPa": 8.0, "gap_slope_with_log_volume_eV": -0.5, "least_direct_gap_slope_with_log_volume_eV": -0.37, "log_moment_slope_with_log_volume": 0.04, "hydrostatic_bulk_modulus_GPa": 62.9}, "structure": {"cell": {"a": 7.734, "b": 10.044, "c": 8.362, "beta": 104.84}, "sites": [["Cs", "4e", 0.1944, 0.202, 0.0403], ["V", "4e", 0.2409, 0.6012, 0.2589], ["P", "4e", 0.1345, 0.5949, 0.8337], ["P", "4e", 0.428, 0.6273, 0.6832], ["O", "4e", 0.0078, 0.004, 0.7672], ["O", "4e", 0.0986, 0.7384, 0.7716], ["O", "4e", 0.1575, 0.5847, 0.0177], ["O", "4e", 0.3218, 0.5497, 0.7998], ["O", "4e", 0.3219, 0.6005, 0.5074], ["O", "4e", 0.3861, 0.0661, 0.7726], ["O", "4e", 0.4402, 0.7272, 0.233]], "relaxed_in": "r²SCAN+U (U = 1 eV on V)", "starting_structure": "a measured one from the Crystallography Open Database"}, "ground_state": {"method": "r²SCAN+U", "program": "dft", "energy_above_hull_meV_per_atom": 0, "band_gap_eV": 1.48, "magnetic_order": "ferromagnetic", "kind_of_order_is_decided_in_this_method": false}, "notes_on_the_results": {"notes": ["With 2% less and more volume (steps of 0.02 in ln V), and the shape and atoms relaxed, in the same magnetic order, the pressure changes by +1.32 and −1.20 GPa, which is a bulk modulus of 62.9 GPa. Each 1% of volume changes a by 0.39%, b by 0.34% and c by 0.29%, and the angles too.", "The r²SCAN+U gap changes by +9 meV when squeezed and by −11 meV when stretched, so dE/d ln V is −0.50 eV and dE/dP is 8.0 meV per GPa.", "The least direct gap changes by +6 meV when squeezed and by −9 meV when stretched, so its dE/d ln V is −0.37 eV and its dE/dP is 6.0 meV per GPa.", "The integral of the spin density's size, which is 0.19 μB per atom, changes by −0.08% when squeezed and by +0.08% when stretched, so d ln m/d ln V is 0.04. The net moment doesn't change.", "A slope of under 1 eV in the volume is within the method's error, so even its sign is unsure.", "The remaining notes are on the crystal's structure and ground state.", "The magnetic order is undecided, since the lowest states are too close to rank with confidence.", "The gap depends on the order: in r²SCAN+U and on the same k-points, another state, with opposed spins and no net moment, has a gap that is 0.07 eV wider."]}, "run_times": {"this_property": ["r²SCAN+U relaxation in a fixed cell, 7 runs (44 atoms, 60 k-points, spin-polarised): from 82 s (2 steps) to 3.6 min (7 steps) on 16 vCPUs (AMD EPYC), summing to 20 min.", "r²SCAN+U single point with band energies, 3 runs (44 atoms, 60 k-points, spin-polarised): from 71 s (bands at 42 k-points) to 1.8 min (bands at 59 k-points) on 16 vCPUs (AMD EPYC), summing to 4.3 min.", "Together these used 6.4 vCPU-hours."]}}